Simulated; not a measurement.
{"formula": "Pb5MgTi2Nb2O15", "space_group": "Cm", "property": "relaxed structure and formation energy", "method": {"name": "r²SCAN", "program": "dft", "known_error": "On oxides and halides in our tests, it missed measured formation enthalpies by 0.07 eV per atom and volumes by 1% on average. Its competing phases and elements may have used any of our builds. Put on one zero, their energies agreed within 0.13 meV per atom in nine of ten, but about one magnetic run in fifty ended in another state."}, "notes": ["The values with spin–orbit coupling rest on a further run, with no atom moved. All the others leave it out. In our tests on four compounds of Pb, formation energies lay 0.12 eV per atom below measured enthalpies on average without the coupling, and 0.03 below with it.", "The hull is built from a list of measured and predicted phases of these elements, in the same method. Most of those were relaxed by a learned potential and then loosely by DFT, which in a few left the potential's cell as it was.", "In our tests the cohesive energies of 22 transition metals missed by 0.4 eV per atom on average, and a compound carries its elements' errors in proportion.", "Without spin–orbit coupling, which lowers free atoms of Tl, Pb, Bi and Po, the cohesive energy is too high.", "A label such as Pb1 counts that element's sites, in the structure's order.", "Our list of phases has no other structure of this formula, so none was compared.", "The relaxed crystal is itself among the listed phases, one from the Materials Project.", "The gap in r²SCAN is typically 20 to 30% too narrow, by our tests."], "values": {"formation_energy_eV_per_atom": -2.398, "energy_above_hull_meV_per_atom": 14, "cohesive_energy_eV_per_atom": 5.62, "band_gap_eV": 2.53, "gap_is_direct": false, "least_direct_gap_eV": 2.88, "density_g_per_cm3": 7.98, "volume_Å3_per_atom": 13.16, "magnetic_order": "none", "formation_energy_with_spin_orbit_eV_per_atom": -2.332, "band_gap_with_spin_orbit_eV": 2.49, "least_direct_gap_with_spin_orbit_eV": 2.84, "dimensions_of_bonding": 3, "is_polar": true, "nearest_neighbours_Å": {"Ti–O": 1.77, "Nb–O": 1.83, "Mg–O": 2.04, "Pb–O": 2.41}, "neighbours": {"Pb1": "8 O at 2.53 to 3.01 Å [4 more O at 3.25 to 3.28 Å]", "Pb2, Pb3 and Pb4": "7 O at 2.41 to 2.85 Å [more O from 3.05 Å]", "Pb5": "8 O at 2.46 to 2.97 Å [2 more O at 3.18 Å]", "Mg": "6 O at 2.04 to 2.29 Å [MgO₆ octahedron, uneven bonds, angles 82 to 102°]", "Ti1 and Ti2": "6 O (5 at 1.77 to 2.07 and 1 at 2.36 to 2.42 Å) [TiO₆ octahedron, uneven bonds, angles 78 to 101°]", "Nb1": "6 O (5 at 1.83 to 2.00 and 1 at 2.42 Å) [NbO₆ octahedron, uneven bonds, angles 78 to 100°]", "Nb2": "6 O at 1.90 to 2.15 Å [NbO₆ octahedron, uneven bonds, angles 80 to 98°]", "O1": "1 Nb at 1.92 Å, 1 Ti at 2.42 Å and 4 Pb (1 at 2.53, 2 at 2.85 and 1 at 3.01 Å)", "O2": "1 Ti at 1.79 Å, 1 Nb at 2.42 Å and 3 Pb (1 at 2.66 and 2 at 2.86 Å)", "O3": "1 Nb at 2.03 Å, 1 Mg at 2.04 Å and 3 Pb (1 at 2.49 and 2 at 2.82 Å)", "O4": "2 Ti at 1.77 and 2.36 Å (174° apart) and 3 Pb (1 at 2.66 and 2 at 2.85 Å)", "O5": "1 Nb at 1.83 Å, 1 Mg at 2.29 Å and 4 Pb (1 at 2.82, 2 at 2.85 and 1 at 2.97 Å)", "O6 and O9": "1 Nb at 2.00 to 2.15 Å, 1 Ti at 1.93 to 2.07 Å (Nb–O–Ti 162 to 165°) and 2 Pb at 2.46 to 2.68 Å", "O7 and O8": "1 Nb at 1.90 to 1.97 Å, 1 Mg at 2.06 to 2.08 Å and 2 Pb at 2.41 to 2.69 Å", "O10": "2 Ti at 1.91 and 2.04 Å (161° apart) and 2 Pb at 2.45 and 2.73 Å"}, "shortest_distances_of_other_pairs_Å": {"Pb–Nb": 3.28, "Pb–Ti": 3.29, "Pb–Mg": 3.36, "Pb–Pb": 3.87, "Ti–Ti": 3.89, "Mg–Nb": 3.96}, "lowest_mixture_of_other_formulas": [{"formula": "Pb14Nb10O39", "space_group": "Amm2", "share_of_atoms": 0.504, "formation_energy_eV_per_atom": -2.252, "structure_is_from": "the Materials Project"}, {"formula": "MgTiO3", "space_group": "R-3", "share_of_atoms": 0.2, "formation_energy_eV_per_atom": -3.241, "structure_is_from": "the Materials Project"}, {"formula": "PbTiO3", "space_group": "P4mm", "share_of_atoms": 0.2, "formation_energy_eV_per_atom": -2.544, "structure_is_from": "the Materials Project"}, {"formula": "PbO", "space_group": "P4/nmm", "share_of_atoms": 0.096, "formation_energy_eV_per_atom": -1.248, "structure_is_from": "the Materials Project"}], "energy_above_that_mixture_meV_per_atom": 14}, "structure": {"cell": {"a": 10.106, "b": 5.614, "c": 11.961, "beta": 104.12}, "sites": [["Pb", "2a", 0, 0, 0], ["Pb", "2a", 0.1988, 0, 0.6139], ["Pb", "2a", 0.3906, 0, 0.2106], ["Pb", "2a", 0.602, 0, 0.8148], ["Pb", "2a", 0.7947, 0, 0.4061], ["Mg", "2a", 0.7191, 0, 0.1115], ["Ti", "2a", 0.5162, 0, 0.5152], ["Ti", "2a", 0.9167, 0, 0.7051], ["Nb", "2a", 0.1151, 0, 0.3092], ["Nb", "2a", 0.3293, 0, 0.9193], ["O", "2a", 0.1528, 0, 0.8129], ["O", "2a", 0.3488, 0, 0.4218], ["O", "2a", 0.5312, 0, 0.0003], ["O", "2a", 0.7486, 0, 0.6158], ["O", "2a", 0.9408, 0, 0.2185], ["O", "4b", 0.0983, 0.2542, 0.422], ["O", "4b", 0.1981, 0.2395, 0.2271], ["O", "4b", 0.2972, 0.2511, 0.0159], ["O", "4b", 0.4013, 0.255, 0.8141], ["O", "4b", 0.5002, 0.2527, 0.618]], "relaxed_in": "r²SCAN", "before_relaxation": {"source": "a calculated one from the Materials Project", "space_group": "Cm", "cell": {"a": 10.201, "b": 5.673, "c": 12.114, "beta": 103.47}, "sites": [["Pb", "2a", 0, 0, 0], ["Pb", "2a", 0.1951, 0, 0.6111], ["Pb", "2a", 0.3963, 0, 0.1998], ["Pb", "2a", 0.5971, 0, 0.8115], ["Pb", "2a", 0.7943, 0, 0.4091], ["Mg", "2a", 0.7166, 0, 0.1158], ["Ti", "2a", 0.5126, 0, 0.518], ["Ti", "2a", 0.9141, 0, 0.7095], ["Nb", "2a", 0.1159, 0, 0.3134], ["Nb", "2a", 0.3237, 0, 0.9211], ["O", "2a", 0.1436, 0, 0.8221], ["O", "2a", 0.3452, 0, 0.4306], ["O", "2a", 0.5253, 0, 0.0125], ["O", "2a", 0.7464, 0, 0.6242], ["O", "2a", 0.9391, 0, 0.2263], ["O", "4b", 0.0968, 0.2527, 0.432], ["O", "4b", 0.1952, 0.2444, 0.2341], ["O", "4b", 0.2922, 0.2484, 0.0234], ["O", "4b", 0.3955, 0.2556, 0.8207], ["O", "4b", 0.4965, 0.2501, 0.626]]}}, "notes_on_the_results": {"notes": ["DFT reaches this structure both by itself and after a learned potential has taken the relaxation's first steps. No distortion of lower symmetry was looked for, except any that an order of spins or orbitals brings, so the crystal may be unstable against one.", "Through its 7 to 8 O, each Pb shares faces with 0 to 2 Pb, 0 to 2 Mg, 0 to 3 Ti and 0 to 2 Nb, edges with 2 to 4 Pb, 0 to 1 Ti and 0 to 1 Nb, and corners with 2 to 4 Pb, 0 to 2 Mg, 0 to 3 Ti and 1 to 2 Nb. Through its 6 O, Mg shares faces with 4 Pb, and corners with 3 Pb and 6 Nb. Through its 6 O, Ti1 shares faces with 3 Pb, an edge with 1 Pb, and corners with 3 Pb, 3 Ti (Ti–O–Ti 161 to 174°) and 3 Nb. Through its 6 O, Ti2 shares faces with 4 Pb, and corners with 3 Pb, 3 Ti (Ti–O–Ti 161 to 174°) and 3 Nb. Through its 6 O, each Nb shares faces with 3 Pb, an edge with 1 Pb, and corners with 4 Pb, 3 Mg and 3 Ti.", "The formation energy is relative to fcc Pb, hcp Mg, ω-Ti (lower in r²SCAN than its usual form), bcc Nb and O₂ molecules.", "No moments survive from a start with parallel spins.", "The band gap is indirect, from the zone-boundary point k = (0.5, 0.5, 0) to the zone-boundary point k = (1, 0, −0.5). The least direct gap lies at the zone-boundary point k = (1, 0, −0.5). Here k is in the reciprocal axes of the conventional cell."]}, "run_times": {"relaxation_and_ground_state": ["The learned potential PET-MAD, first guess at the structure, which DFT may not use (25 atoms): 14 s on 4 vCPUs (AMD EPYC).", "r²SCAN single point, 3 runs (25 atoms): from 11 s (24 k-points) to 52 s (32 k-points, spin-polarised) on 4 vCPUs (Intel Xeon), summing to 1.9 min.", "r²SCAN single point (25 atoms, 144 k-points): 4 s on one H100 GPU.", "r²SCAN relaxation, 2 runs (25 atoms, 9 steps): 27 s (24 k-points) and 56 s (32 k-points) on 4 vCPUs.", "r²SCAN single point with band energies (25 atoms, 32 k-points, bands at 74 k-points): 73 s on 4 vCPUs (Intel Xeon 6975P-C).", "r²SCAN single point with band energies (25 atoms, 32 k-points, bands at 53 k-points): 11 s on 16 vCPUs (AMD EPYC).", "r²SCAN+SOC single point with band energies (25 atoms, 24 k-points, bands at 11 k-points): 58 s on 16 vCPUs (AMD EPYC).", "Together these used 37 vCPU-minutes and 4 s of an H100."]}}